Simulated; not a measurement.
{"formula": "Ca3CoC4", "space_group": "C2/m", "property": "electric field gradients and quadrupole couplings", "method": {"name": "r²SCAN", "program": "dft", "known_error": "In our tests on 74 crystals, none a known magnet or with a U, 83 quadrupole couplings lay typically 10% from the measured ones, but small ones can be far off, and in four salts with nearly degenerate d orbitals Fe's Mössbauer splittings were mostly 1.6 to 3 times too large."}, "notes": ["The gradients are for atoms at rest. Vzz is the tensor's principal value of largest size. A coupling is the size of eQVzz/h, for the isotope's tabulated quadrupole moment Q (Stone, IAEA, INDC(NDS)-0833, 2021). A site's number counts its element's sites in the structure's order.", "The gradients are those of the magnetic state, whose order, uneven filling of the orbitals or slight distortion can give a site a gradient or an asymmetry that the structure's symmetry forbids. Where it makes a site's atoms differ, the largest is given. An NQR line leaves out the hyperfine field of that order, which would split it.", "The remaining notes are on the crystal's structure and ground state.", "r²SCAN puts the magnetic metals Cr, Fe and Co too low in energy beside many of their compounds, so one that has been made can seem unstable, most of all where that element is among its competing phases.", "r²SCAN can give a metal moments that are too large, or that the real one lacks, and can choose the wrong order."], "values": {"sites": {"Ca1": {"Vzz_1e21_V_per_m2": 5.43, "asymmetry": 0.63, "isotope": "43Ca", "quadrupole_coupling_size_MHz": 5.36, "highest_NQR_line_MHz": 1.1}, "Ca2": {"Vzz_1e21_V_per_m2": -3.35, "asymmetry": 0.49, "isotope": "43Ca", "quadrupole_coupling_size_MHz": 3.3, "highest_NQR_line_MHz": 0.69}, "Co": {"Vzz_1e21_V_per_m2": -12.3, "asymmetry": 0.44, "Vzz_axis": "towards a neighbouring C", "isotope": "59Co", "quadrupole_coupling_size_MHz": 125, "highest_NQR_line_MHz": 26.3}, "C1": {"Vzz_1e21_V_per_m2": -4.68, "asymmetry": 0.18}, "C2": {"Vzz_1e21_V_per_m2": -4.81, "asymmetry": 0.07}}}, "structure": {"cell": {"a": 15.151, "b": 3.585, "c": 4.651, "beta": 103.85}, "sites": [["Ca", "2a", 0, 0, 0], ["Ca", "4i", 0.1704, 0, 0.7094], ["Co", "2d", 0, 0.5, 0.5], ["C", "4i", 0.3438, 0, 0.8262], ["C", "4i", 0.4051, 0, 0.6716]], "relaxed_in": "r²SCAN", "starting_structure": "a calculated one from the Alexandria database"}, "ground_state": {"method": "r²SCAN", "program": "dft", "energy_above_hull_meV_per_atom": 84, "magnetic_order": "antiferromagnetic"}, "notes_on_the_results": {"notes": ["By Löwdin's projections, Co's d orbitals hold 7.87 electrons, and dxy + dx²−y² − (dxz + dyz)/2 − dz² is +0.36, with z along the axis of Vzz. These counts move charge from anions to cations, so they compare only between sites with like neighbours, and to about 0.03 electron. A positive imbalance makes Vzz more positive, but uneven p orbitals, which aren't counted, often outweigh it.", "At Ca1, Ca2, C1 and C2, a coarser mesh of k-points may change the gradient by up to a quarter, or by 0.04 × 10²¹ V/m² where it is small."]}, "run_times": {"this_property": ["r²SCAN single point with electric field gradients, 2 runs (16 atoms, spin-polarised): 34 s (432 k-points) and 53 s (960 k-points) on 16 vCPUs (AMD EPYC).", "r²SCAN single point (16 atoms, 432 k-points, spin-polarised): 31 s on 16 vCPUs (AMD EPYC).", "Together these used 31 vCPU-minutes."]}}